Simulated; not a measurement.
{"subject": "2H-MoS₂ with Nb on 3.12% of the Mo sites (5.8×10²⁰ cm⁻³)", "series": ["Dopants on 3.12% of the Mo sites of 2H-MoS₂ (5.8×10²⁰ cm⁻³)", "Nb on Mo in 2H-MoS₂"], "host": {"name": "2H-MoS₂", "space_group": "P6_3/mmc", "conventional_vectors_ang": {"a": [3.173, 0.0, 0.0], "b": [-1.587, 2.748, 0.0], "c": [0.0, 0.0, 12.436]}, "about": "Its lattice was relaxed beforehand in our DFT code, with r²SCAN+rVV10. It's the bulk layered crystal, and not a monolayer. Where the cell has several layers, only one holds a dopant.", "conduction_edge_at": "0.53 of the way from Γ to K", "valence_edge_at": "Γ"}, "cell": {"about": "One neutral dopant in a periodic cell with the undoped lattice, so the dopants form an ordered array, all of them substitutional, with no pairs, clusters or compensating defects. It doesn't show whether so much can be dissolved, or how much of it would be active in a real sample. In particular, one neutral dopant can't form a negative DX centre by taking another's electron.", "formula": "Mo31S64Nb", "nearest_dopants_apart_ang": 12.4, "vectors_ang": [[0.0, 0.0, -12.436], [6.346, -10.992, 0.0], [-6.346, -10.992, 0.0]]}, "structure": {"method": "r²SCAN+rVV10 in VASP 6.6.1 (our patched build), on a k-mesh of 3×3×3, through Γ, with our own optimiser. PBEsol first relaxed 6 starts with no symmetry in a cell of 72 atoms: the dopant on its site, with its neighbours moved out or in, with a bond broken in either of two ways, and shaken. r²SCAN+rVV10 then relaxed the lowest few there, each with the symmetry that it nearly had, and the best once more with no symmetry and a bond stretched. The lowest, and up to three others that might be lower at this concentration, were then relaxed in this cell. A form with less symmetry is taken only if it's lower by about 0.03 eV. In r²SCAN+rVV10, a dopant whose valence differs from the replaced atom's began with a moment, and unless one is given lost it, or was lower without it. A hybrid's own relaxation, which wasn't run, might trap a carrier that this leaves free.", "site": "Mo site, beside 6 S", "point_group": "-6m2", "keeps_the_site's_symmetry": true, "dopant's_move_ang": 0.0, "bonds_ang": ["S 2.444", "S 2.444", "S 2.444", "S 2.444", "S 2.444", "S 2.444"], "the_replaced_atom's_bonds_ang": ["S 2.405", "S 2.405", "S 2.405", "S 2.405", "S 2.405", "S 2.405"], "atoms_near_the_dopant_ang": ["Nb 0.000 0.000 0.000", "S 0.000 1.871 1.572", "S 0.000 1.871 -1.572", "S -1.620 -0.935 1.572", "S -1.620 -0.935 -1.572", "S 1.620 -0.935 1.572", "S 1.620 -0.935 -1.572", "Mo -1.600 -2.760 0.000", "Mo 1.591 2.765 0.000", "Mo 1.600 -2.760 0.000", "Mo 3.190 -0.005 0.000", "Mo -1.591 2.765 0.000", "Mo -3.190 -0.005 0.000", "S 0.000 -3.664 1.551", "S 0.000 -3.664 -1.551", "S 3.173 1.832 1.551", "S 3.173 1.832 -1.551", "S -3.173 1.832 1.551", "S -3.173 1.832 -1.551"]}, "lattice_strain": {"method": "r²SCAN+rVV10 in VASP 6.6.1 (our patched build): the doped cell's stress, less the undoped cell's and corrected for the plane waves' cutoff and the forces left on its atoms, over the host's stiffness. This is the strain that would free the cell, to first order, averaged over the dopant's orientations. It includes the free carriers' own effect. The bands below are at the undoped lattice, and the gap's further change is the undoped host's under this strain, in r²SCAN+rVV10.", "known_error": "Against measured lattices, for 17 dopants in Si, Ge, diamond, GaAs, GaSb and two oxides, the median error in the strain over the dopants' density was 0.25 Å³, or 9%, with every sign right, which passed our check. In those oxides, Nb's in SrTiO₃ was 1% too large, and Sn's in In₂O₃ 37% too small. It has no layered host.", "mean_linear_strain_percent": -0.059, "by_axis_percent": {"across c": 0.258, "along c": -0.693}, "linear_strain_over_the_dopants'_density_ang3": -1.02, "gap's_further_change_eV": -0.042}, "bands": {"method": "Each method is a self-consistent run in VASP 6.6.1 (our patched build) on the structure above, with a Gaussian smearing of 0.08 eV and no spin–orbit coupling. Our own script unfolds its orbitals by projecting them on the host's Bloch states. A doped cell's band edge is where most of the weight of the host's edge state has gone, so the dopant's own states may lie in the gap beyond it. Where the dopant splits degenerate states, an edge or valley is the mean of those that fold onto one k-point of the cell. Changes are from the same cell with no dopant, and an edge's own shift is against the mean potential at the cores of the host's atoms beyond the dopant's neighbours. A share on an atom is that of the weight within all the atoms' spheres. Carriers count as free where over half of their orbital (or 35%, if that gives a whole number of them) lies on the host's few states nearest the edge, or nearly all on its nearest dozen, and the edge itself holds some. Two filled orbitals that share one such state evenly count as one. The plane waves reach 330 eV, with the PAW files Mo_sv, Nb_sv and S_GW. The undoped host's Fermi surface for that many carriers comes from fine k-meshes of its primitive cell, in the same method, at 0 K, and gives the rigid bands' values. The unfolded band's shift and slope at one pair of k-points then give the values with the dopant, and those with the same carriers in a uniform background in its place. Those points lie away from the array's Bragg planes, on HSE06's surface for the nearest of 0.5, 1, 2 or 3 carriers in the cell. An ordered array also slows an orbital just by mixing in the host's states that it folds nearby, as a random alloy wouldn't. So the slope is divided by that which the same mixture of up to 14 of the nearest would have in the rigid bands. The Fermi level and the edges keep the array's repulsion between those states, except among nearly level ones, whose mean is taken. The optical mass is ne²/ε₀ωp², with ωp unscreened, so a measured plasma edge lies lower by about √ε∞. It has no enhancement by phonons. None of these functionals has the carriers' dynamical screening, which narrows a real doped crystal's gap, and only the hybrid has part of their exchange. The array folds host states near the valence edge onto each other, and the dopant's self-consistent potential mixes them. The scattering potential is the root-mean-square matrix element between those that first become nearly level, about 0.48 eV from the edge and 0.57 Å⁻¹ apart, times the cell's volume. Where a second band is nearly level at the same wavevector, the mean includes the element with it too, which may be zero by symmetry. In the Born approximation the rate of scattering between them goes as its square. It isn't a mobility, and says nothing of scattering between other states. It's left out where the dopant mixes them strongly with further levels.", "known_error": "The masses missed our check against measured plasma energies: for 10 pairs of host and dopant, HSE06's median error was 32%, and the meta-GGAs' 19 to 34%. In HSE06, Mo in In₂O₃ got no mass, and counts as a miss. P in Ge was within 1%, Sn in In₂O₃ about 10% too light, C in GaAs 45% too heavy, and Nb in SrTiO₃ 65% too light. Two labs' masses for Al in ZnO themselves differ by a factor of 1.8. The rise of the absorption edge, or of the Fermi level over the valence edge, missed our check: for 10 donors in oxides and GaN, HSE06's was always above the measured one, by a median of 0.24 eV, or 82%, and the meta-GGAs' by 0.23 to 0.29 eV. It had the right order in 39 of the 41 pairs of one lab's samples that differ by over 0.05 eV. The gap's narrowing by carriers missed our check: for Si in β-Ga₂O₃ and Zn in GaAs, HSE06 gave only about 12% of that inferred from measurements, and the meta-GGAs about 5%. In our tests on F in ZnO and Al in Si, a cutoff of 620 eV with finer grids moved the meta-GGAs' change of gap, Fermi level and mass by at most 1%. For Al in 54 atoms of Si, a finer k-mesh moved HSE06's by 3%, 1% and under 1%. The array's shape matters. For 147 dopants in two shapes of cell, scaled to one concentration, r²SCAN's change of gap differed by a median of 0.012 eV (28% of it), and for one in ten by over 0.04 eV, or more than its own size. Between two shapes of cell, for 120 donors and acceptors in r²SCAN, the dopant's effect on the Fermi level differed by a median of 0.006 eV (2% of its depth), and for one in ten by over 0.04 eV (9%). Its effect on the mass differed by under 4% of the mass for nine in ten. ", "HSE06, a screened hybrid": {"k_mesh": "2×2×2, shifted off Γ", "spin": "It was run without spin.", "outcome": "Each dopant gives 1 free hole to the host's valence band, or 5.8×10²⁰ cm⁻³.", "undoped_gap_eV": 1.489, "gap_change_eV": -0.089, "conduction_edge": {"shift_eV": 0.027, "weight_kept_percent": 98, "on_the_dopant_percent": 0.4}, "valence_edge": {"shift_eV": 0.117, "weight_kept_percent": 97, "on_the_dopant_percent": 2.6}, "next_valleys": [{"band": "conduction", "at": "K", "from_the_edge_when_undoped_eV": -0.001, "change_eV": 0.013}], "free_holes": {"with_the_dopant": {"fermi_level_below_the_valence_edge_eV": 0.325, "fermi_level_below_the_conduction_edge_eV": 1.725, "optical_mass_in_electron_masses": 0.749, "unscreened_plasma_energy_eV": 1.03}, "undoped_in_a_uniform_background": {"gap_change_eV": -0.048, "fermi_level_below_the_valence_edge_eV": 0.356, "optical_mass_in_electron_masses": 0.739, "unscreened_plasma_energy_eV": 1.04}, "undoped_with_rigid_bands": {"fermi_level_below_the_valence_edge_eV": 0.343, "optical_mass_in_electron_masses": 0.764, "optical_mass_by_axis": {"across c": 0.71}, "unscreened_plasma_energy_eV": 1.02, "states_at_the_fermi_level_per_eV_cm3": 2.7e+21}}, "band_at_the_fermi_surface": {"slope_over_the_undoped_band's": 1.02, "with_only_the_seven_nearest_put_down_to_the_array": 0.99, "with_the_array's_own_slowing": 0.87, "weight_kept_percent": 84, "on_the_dopant_percent": 4.9, "mostly_in_its_shell": "d", "on_the_replaced_atom_when_undoped_percent": 2.1}, "scattering_potential_for_holes_eV_ang3": 110.0}, "r²SCAN, a meta-GGA": {"k_mesh": "4×4×4, shifted off Γ", "spin": "It was run without spin.", "outcome": "Each dopant gives 1 free hole to the host's valence band, or 5.8×10²⁰ cm⁻³.", "undoped_gap_eV": 1.03, "gap_change_eV": -0.033, "conduction_edge": {"shift_eV": 0.026, "weight_kept_percent": 97, "on_the_dopant_percent": 0.4}, "valence_edge": {"shift_eV": 0.058, "weight_kept_percent": 97, "on_the_dopant_percent": 2.4}, "next_valleys": [{"band": "conduction", "at": "K", "from_the_edge_when_undoped_eV": 0.064, "change_eV": 0.007}], "free_holes": {"with_the_dopant": {"fermi_level_below_the_valence_edge_eV": 0.296, "fermi_level_below_the_conduction_edge_eV": 1.293, "optical_mass_in_electron_masses": 0.835, "unscreened_plasma_energy_eV": 0.975}, "undoped_in_a_uniform_background": {"gap_change_eV": 0.007, "fermi_level_below_the_valence_edge_eV": 0.32, "optical_mass_in_electron_masses": 0.821, "unscreened_plasma_energy_eV": 0.984}, "undoped_with_rigid_bands": {"fermi_level_below_the_valence_edge_eV": 0.321, "optical_mass_in_electron_masses": 0.818, "optical_mass_by_axis": {"across c": 0.758}, "unscreened_plasma_energy_eV": 0.985, "states_at_the_fermi_level_per_eV_cm3": 2.9e+21}, "rigid_bands'_change_with_spin_orbit_coupling": {"fermi_level's_depth_eV": 0.0, "optical_mass_percent": 0}}, "band_at_the_fermi_surface": {"slope_over_the_undoped_band's": 0.98, "with_only_the_seven_nearest_put_down_to_the_array": 0.96, "with_the_array's_own_slowing": 0.86, "weight_kept_percent": 87, "on_the_dopant_percent": 4.5, "mostly_in_its_shell": "d", "on_the_replaced_atom_when_undoped_percent": 2.1}, "scattering_potential_for_holes_eV_ang3": 84.0}, "TASK, a meta-GGA made for band gaps": {"k_mesh": "4×4×4, shifted off Γ", "spin": "It was run without spin.", "outcome": "Each dopant gives 1 free hole to the host's valence band, or 5.8×10²⁰ cm⁻³.", "undoped_gap_eV": 1.225, "gap_change_eV": -0.043, "conduction_edge": {"shift_eV": 0.023, "weight_kept_percent": 97, "on_the_dopant_percent": 0.3}, "valence_edge": {"shift_eV": 0.066, "weight_kept_percent": 97, "on_the_dopant_percent": 2.5}, "next_valleys": [{"band": "conduction", "at": "K", "from_the_edge_when_undoped_eV": -0.072, "change_eV": 0.016}], "free_holes": {"with_the_dopant": {"fermi_level_below_the_valence_edge_eV": 0.307, "fermi_level_below_the_conduction_edge_eV": 1.49, "optical_mass_in_electron_masses": 0.799, "unscreened_plasma_energy_eV": 0.997}, "undoped_in_a_uniform_background": {"gap_change_eV": 0.005, "fermi_level_below_the_valence_edge_eV": 0.334, "optical_mass_in_electron_masses": 0.787, "unscreened_plasma_energy_eV": 1.0}, "undoped_with_rigid_bands": {"fermi_level_below_the_valence_edge_eV": 0.335, "optical_mass_in_electron_masses": 0.785, "optical_mass_by_axis": {"across c": 0.726, "along c": 0.936}, "unscreened_plasma_energy_eV": 1.01, "states_at_the_fermi_level_per_eV_cm3": 2.8e+21}}, "band_at_the_fermi_surface": {"slope_over_the_undoped_band's": 0.98, "with_only_the_seven_nearest_put_down_to_the_array": 0.96, "with_the_array's_own_slowing": 0.85, "weight_kept_percent": 85, "on_the_dopant_percent": 4.7, "mostly_in_its_shell": "d", "on_the_replaced_atom_when_undoped_percent": 2.1}, "scattering_potential_for_holes_eV_ang3": 92.0, "notes": ["In this method the undoped conduction band has another state 0.07 eV further into the gap than the edge that is followed, and so a narrower gap than is given."]}, "LAK, a meta-GGA made for gaps and bonding": {"k_mesh": "4×4×4, shifted off Γ", "spin": "It was run without spin.", "outcome": "Each dopant gives 1 free hole to the host's valence band, or 5.8×10²⁰ cm⁻³.", "undoped_gap_eV": 1.08, "gap_change_eV": -0.037, "conduction_edge": {"shift_eV": 0.026, "weight_kept_percent": 97, "on_the_dopant_percent": 0.4}, "valence_edge": {"shift_eV": 0.063, "weight_kept_percent": 97, "on_the_dopant_percent": 2.4}, "next_valleys": [{"band": "conduction", "at": "K", "from_the_edge_when_undoped_eV": 0.038, "change_eV": 0.009}], "free_holes": {"with_the_dopant": {"fermi_level_below_the_valence_edge_eV": 0.298, "fermi_level_below_the_conduction_edge_eV": 1.341, "optical_mass_in_electron_masses": 0.827, "unscreened_plasma_energy_eV": 0.98}, "undoped_in_a_uniform_background": {"gap_change_eV": 0.003, "fermi_level_below_the_valence_edge_eV": 0.323, "optical_mass_in_electron_masses": 0.812, "unscreened_plasma_energy_eV": 0.99}, "undoped_with_rigid_bands": {"fermi_level_below_the_valence_edge_eV": 0.324, "optical_mass_in_electron_masses": 0.81, "optical_mass_by_axis": {"across c": 0.758, "along c": 0.939}, "unscreened_plasma_energy_eV": 0.99, "states_at_the_fermi_level_per_eV_cm3": 2.9e+21}}, "band_at_the_fermi_surface": {"slope_over_the_undoped_band's": 0.98, "with_only_the_seven_nearest_put_down_to_the_array": 0.96, "with_the_array's_own_slowing": 0.86, "weight_kept_percent": 86, "on_the_dopant_percent": 4.5, "mostly_in_its_shell": "d", "on_the_replaced_atom_when_undoped_percent": 2.1}, "scattering_potential_for_holes_eV_ang3": 86.0}}, "run_times": ["PBEsol relaxation of a doped cell in VASP, 6 runs (72 atoms): 485 to 1,609 s each on 16 vCPUs (AMD EPYC).", "r²SCAN+rVV10 relaxation of a doped cell in VASP, 3 runs (72 to 96 atoms): 927 to 2,470 s each on 32 vCPUs (AMD EPYC, Intel Xeon).", "r²SCAN bands of the doped cell in VASP (96 atoms): 971 s on 32 vCPUs (Intel Xeon).", "r²SCAN+rVV10 stress of the doped cell in VASP (96 atoms): 1,527 s on 32 vCPUs (AMD EPYC).", "r²SCAN+rVV10 stress of the undoped cell in VASP (96 atoms): 2,568 s on 32 vCPUs (Intel Xeon).", "r²SCAN bands of the undoped cell in VASP (96 atoms): 1,578 s on 32 vCPUs (AMD EPYC).", "r²SCAN bands of the undoped cell with carriers in a uniform background in VASP (96 atoms): 1,029 s on 32 vCPUs (AMD EPYC).", "TASK bands of the doped cell in VASP (96 atoms): 1,167 s on 32 vCPUs (AMD EPYC).", "TASK bands of the undoped cell in VASP (96 atoms): 1,169 s on 32 vCPUs (AMD EPYC).", "TASK bands of the undoped cell with carriers in a uniform background in VASP (96 atoms): 1,034 s on 32 vCPUs (AMD EPYC).", "LAK bands of the doped cell in VASP (96 atoms): 1,035 s on 32 vCPUs (Intel Xeon).", "LAK bands of the undoped cell in VASP (96 atoms): 840 s on 32 vCPUs (AMD EPYC).", "LAK bands of the undoped cell with carriers in a uniform background in VASP (96 atoms): 1,110 s on 32 vCPUs (AMD EPYC).", "HSE06 bands of the doped cell in VASP (96 atoms): 12,467 s on 32 vCPUs (Intel Xeon).", "HSE06 bands of the undoped cell in VASP (96 atoms): 19,301 s on 32 vCPUs (Intel Xeon).", "HSE06 bands of the undoped cell with carriers in a uniform background in VASP (96 atoms): 12,274 s on 32 vCPUs (AMD EPYC)."]}